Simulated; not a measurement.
{"formula": "Na6MgS4", "space_group": "P6_3mc", "property": "point defect", "of": {"defect": "Mg on Na's site", "site": ["Na", "6c", 0.146, 0.854, 0]}, "method": {"name": "HSE06 supercell at one k-point, with the atoms held where r²SCAN left them after a search in PBEsol, and corrected for its size", "program": "VASP 6.6.1, with our DFT code for the band gap and the permittivities, and pydefect 0.10.1 for the correction"}, "notes": ["Only the nearest neighbours are listed, so longer bonds may be left out.", "The remaining notes are on the crystal's structure and ground state.", "The gap in r²SCAN is typically 20 to 30% too narrow, by our tests."], "caution": "Some of these results are doubtful; see the notes after them.", "structure": {"cell": {"a": 9.001, "c": 6.933}, "sites": [["Na", "6c", 0.146, 0.854, 0], ["Na", "6c", 0.467, 0.533, 0.3301], ["Mg", "2b", "1/3", "2/3", 0.713], ["S", "2b", "1/3", "2/3", 0.0632], ["S", "6c", 0.1856, 0.8144, 0.6041]], "relaxed_in": "r²SCAN", "starting_structure": "a guess, made by putting other elements into another crystal's structure, and relaxing or resizing it with learned potentials"}, "values": {"host_band_gap_eV": 3.56, "stable_charges": [1, 0], "transition_levels": [{"charges": "+1/0", "above_valence_band_eV": 3.49, "below_conduction_band_eV": 0.07, "kind": "shallow donor"}]}, "ground_state": {"method": "r²SCAN", "program": "our DFT code", "energy_above_hull_meV_per_atom": 0, "magnetic_order": "none"}, "notes_on_the_results": {"notes": ["Charges from +1 to −1 were calculated, in a supercell of 66 atoms whose images lie 11.4 Å apart. There, at one mean-value k-point, away from Γ, VASP relaxed 13 defect structures with PBEsol, and then, with r²SCAN, the best at each charge that the defect held. A relaxation stops, often at its first step in the second functional, once it is predicted to gain under 4 meV more in the first or 8 meV in the second, and that gain is counted. One that runs out of steps may have up to 50 meV left. The size correction (after Kumagai and Oba) uses a static permittivity of 7.9. Of two sites it is on the one that is lowest at a charge of +1, by 0.33 eV in PBEsol. Its other charges were started only there, and on another site its levels may differ.", "VASP then ran HSE06 on two of the defect's structures and on the perfect cell, with the atoms held. Those are the states that were stable in r²SCAN or might become so, and the hybrid hasn't tested any other charge. The valence-band top is the perfect cell's highest level, moved by r²SCAN's step from its k-point to the true top, and the gap of 3.6 eV is HSE06's by our DFT code.", "As the Fermi level rises through the gap, the defect's charge goes from +1 to 0. (+1/0) is shallow: no deeper state of its electron was found, and a hydrogen-like model with a calculated band mass of 0.32 free-electron masses binds it by roughly 0.069 eV. No negative state was found to be stable in the gap.", "Counting from the valence-band top, the study from r²SCAN's energies, in the same gap, has (+1/0) shallow, about 0.069 eV from the conduction-band bottom by a hydrogen-like model.", "At a charge of +1, it has 4 S at 2.51 to 2.56 Å and 2 Na at 3.22 to 3.26 Å, where Na had 4 S at 2.74 to 2.95 Å and 2 Na at 3.24 Å, and lies 0.3 Å off the site.", "In HSE06 some of the charge is in a band at a charge of 0, so that state is left out.", "These further numbers aren't settled. A state at a charge of 0 isn't counted, since some of the charge is in a band. If it is counted, then by HSE06's own states, at +1 and 0, (+1/0) lies 0.19 eV inside the conduction band. The energy of so spread an electron depends on the cell. At its one k-point, the perfect crystal's lowest empty level lies 0.60 eV above the conduction-band bottom, and the electron gains up to 0.09 eV by exchange with itself.", "A shallow level's depth isn't the hybrid's own, since the model takes its mass and permittivity from the study in r²SCAN. HSE06 often makes so wide a gap too narrow, by a few tenths of an eV or, in the widest, by over 2 eV, so levels may lie further from one edge or both than is given, and one just inside the true gap may be missed."], "on_the_method": {"known_error": "This sort of defect wasn't checked systematically, but donors' levels deeper than 0.1 eV were 0.3 eV from measured ones on average, and anion vacancies' 0.5 eV."}}, "run_times": {"this_property": ["Our DFT code, r²SCAN single point (22 atoms, 36 k-points): 21 s on 4 vCPUs (Intel Xeon).", "Our DFT code, HSE06 single point (22 atoms, 12 k-points): 41 s on 16 vCPUs (Intel Xeon).", "Our DFT code, r²SCAN single point with band energies (22 atoms, 80 k-points, bands at 4 k-points): 26 s on 4 vCPUs (Intel Xeon).", "Our DFT code, r²SCAN DFPT Γ-point phonons, permittivity and Born charges with their ground state (22 atoms, 36 k-points, further k-points of its own for the field's response): 86 s on 16 vCPUs (Intel Xeon).", "pydefect, finite-size charge corrections, 13 runs: 2 to 7 s each on 4 vCPUs, summing to 40 s.", "Its runs, timed or not, include those on the perfect crystal, and the semilocal search for the defect's structures."]}}